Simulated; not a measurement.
{"formula": "Sc5PdIn4", "space_group": "P4/mmm", "property": "relaxed structure and formation energy", "method": {"name": "r²SCAN", "program": "dft", "known_error": "On alloys and other crystals with few anions or none in our tests, it missed measured formation enthalpies by 0.05 eV per atom and volumes by 1.5% on average. Its competing phases and elements may have used any of our builds. Put on one zero, their energies agreed within 0.13 meV per atom in nine of ten, but about one magnetic run in fifty ended in another state."}, "notes": ["A learned potential took the relaxation's first steps, and DFT finished it. No distortion of lower symmetry was looked for, except any that an order of spins or orbitals brings, so the crystal may be unstable against one.", "The hull is built from a list of measured and predicted phases of these elements, in the same method. Most of those were relaxed by a learned potential and then loosely by DFT, which in a few left the potential's cell as it was.", "In our tests the cohesive energies of 22 transition metals missed by 0.4 eV per atom on average, and a compound carries its elements' errors in proportion.", "The states at the Fermi level are averaged over about 0.1 eV.", "A label such as Sc1 counts that element's sites, in the structure's order.", "The formation energy is relative to hcp Sc (ferromagnetic in r²SCAN, unlike the real metal; the moments lower that metal by about 40 meV per Sc atom), fcc Pd (ferromagnetic in r²SCAN, unlike the real metal; the moments lower that metal by about 10 meV per Pd atom) and tetragonal In.", "Our list of phases has no other structure of this formula, so none was compared.", "r²SCAN can give a metal moments that are too large, or that the real one lacks, and can choose the wrong order."], "caution": "Some of these results are doubtful; see the notes after them.", "structure": {"cell": {"a": 3.242, "c": 20.45}, "sites": [["Sc", "1a", 0, 0, 0], ["Sc", "2g", 0, 0, 0.2102], ["Sc", "2g", 0, 0, 0.4191], ["Pd", "1d", 0.5, 0.5, 0.5], ["In", "2h", 0.5, 0.5, 0.1051], ["In", "2h", 0.5, 0.5, 0.3142]], "relaxed_in": "r²SCAN", "before_relaxation": {"source": "a calculated one from the Alexandria database", "space_group": "P4/mmm", "cell": {"a": 3.318, "c": 19.71}, "sites": [["Sc", "1a", 0, 0, 0], ["Sc", "2g", 0, 0, 0.2088], ["Sc", "2g", 0, 0, 0.4172], ["Pd", "1d", 0.5, 0.5, 0.5], ["In", "2h", 0.5, 0.5, 0.1045], ["In", "2h", 0.5, 0.5, 0.3128]]}}, "values": {"formation_energy_eV_per_atom": -0.618, "energy_above_hull_meV_per_atom": 31, "cohesive_energy_eV_per_atom": 4.0, "band_gap_eV": 0.0, "states_at_fermi_level_per_eV_per_atom": 0.58, "unenhanced_sommerfeld_coefficient_mJ_per_K2_per_mol_of_atoms": 1.37, "density_g_per_cm3": 6.11, "volume_Å3_per_atom": 21.5, "magnetic_order": "ferrimagnetic", "kind_of_order_is_decided_in_this_method": false, "net_moment_μB_per_formula_unit": 0.31, "dimensions_of_bonding": 3, "is_polar": false, "nearest_neighbours_Å": {"Sc–Pd": 2.83, "Sc–In": 3.13}, "neighbours": {"Sc1": "8 In at 3.14 Å and 4 Sc at 3.24 Å [cuboctahedron]", "Sc2": "8 In (4 at 3.13 and 4 at 3.14 Å) and 4 Sc at 3.24 Å [cuboctahedron]", "Sc3": "4 Pd at 2.83 Å, 4 In at 3.14 Å and 5 Sc (4 at 3.24 and 1 at 3.31 Å)", "Pd": "8 Sc at 2.83 Å and 4 Pd at 3.24 Å [distorted cuboctahedron]", "In1": "8 Sc at 3.14 Å and 4 In at 3.24 Å [cuboctahedron]", "In2": "8 Sc (4 at 3.13 and 4 at 3.14 Å) and 4 In at 3.24 Å [cuboctahedron]"}, "shortest_distances_of_other_pairs_Å": {"Pd–In": 3.8}, "lowest_mixture_of_other_formulas": [{"formula": "Sc5Pd2In4", "space_group": "Pbam", "share_of_atoms": 0.55, "formation_energy_eV_per_atom": -0.746, "structure_is_by_analogy": true}, {"formula": "ScIn", "space_group": "P4/mmm", "share_of_atoms": 0.3, "formation_energy_eV_per_atom": -0.556, "structure_is_from": "the Materials Project"}, {"formula": "Sc2In", "space_group": "P6_3/mmc", "share_of_atoms": 0.15, "formation_energy_eV_per_atom": -0.477, "structure_is_from": "the Materials Project"}], "energy_above_that_mixture_meV_per_atom": 31}, "notes_on_the_results": {"notes": ["The relaxed crystal is itself among the listed phases, one from Alexandria.", "The magnetic order is undecided, since the lowest states are too close to rank with confidence."]}, "run_times": {"relaxation_and_ground_state": ["The learned potential PET-MAD, first guess at the structure, which DFT may not use (10 atoms): 16 s on 4 vCPUs (AMD EPYC).", "r²SCAN single point, 8 runs (10 atoms): from 9 s (50 k-points, spin-polarised) to 32 s (196 k-points, spin-polarised, light settings) on 4 vCPUs (AMD EPYC), summing to 2.4 min.", "r²SCAN single point, 10 runs (spin-polarised): from 11 s (20 atoms, 144 k-points, light settings) to 84 s (40 atoms, 72 k-points, light settings) on 16 vCPUs (AMD EPYC), summing to 4.1 min.", "r²SCAN relaxation (10 atoms, 196 k-points, spin-polarised, 5 steps): 17 s on 16 vCPUs (AMD EPYC).", "r²SCAN single point, 4 runs (20 atoms, spin-polarised, light settings): from 26 s (121 k-points) to 29 s (98 k-points) on 16 vCPUs (AMD EPYC), summing to 1.8 min.", "r²SCAN single point with band energies (10 atoms, 484 k-points, bands at 126 k-points, spin-polarised): 23 s on 16 vCPUs (AMD EPYC).", "Together these used 1.9 vCPU-hours."]}}